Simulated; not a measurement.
{"formula": "BiSb7Te12", "space_group": "C2/m", "property": "shifts of the vibrations at Γ with pressure", "method": {"name": "harmonic modes at Γ, from force constants by displacements in r²SCAN+rVV10, in cells with 1% less and more volume, with the shape and atoms relaxed", "program": "The DFT code, with our own scripts for the modes and their slopes", "known_error": "In our tests on 14 insulators without moments, half of 62 measured slopes, all under 10 cm⁻¹ per GPa, were met within 0.4, and nine in ten within 1.1."}, "notes": ["A Grüneisen parameter is −d ln ν/d ln V, and a slope is that times the frequency over the bulk modulus, both at zero pressure and 0 K.", "Under 50 cm⁻¹ neither a Grüneisen parameter nor a slope counts as a value, since a small error in the forces can change them much.", "In our tests, two codes' Grüneisen parameters differed by up to 0.15 for lines above 170 cm⁻¹, and mostly by up to 0.4 for those from 90 to 150, and none under 90 was compared. For a line near 90 cm⁻¹ that pressure softens fast, they were −5.9 and −4.4.", "Polar modes are taken at their transverse frequencies.", "The cell's angles change too, so the axes' changes needn't add up to the volume's.", "The vibrations are calculated without spin–orbit coupling, which can shift them with such heavy atoms.", "The remaining notes are on the crystal's structure and ground state.", "The ground state's band edges weren't searched for again with spin–orbit coupling, so its gap with that may be too wide. The ground state's two gaps alone don't show whether spin–orbit coupling has inverted the bands.", "Without spin–orbit coupling, the gap in r²SCAN+rVV10 of a compound of Pb, Bi or Po can be far wider than the real one, as it is in PbTe and Bi₂Te₃.", "With spin–orbit coupling a gap in r²SCAN+rVV10 is usually too narrow, unless the bands are inverted, so it needn't be nearer the real one than the gap without."], "structure": {"cell": {"a": 14.898, "b": 17.192, "c": 11.474, "beta": 115.62}, "sites": [["Bi", "4i", 0.1035, 0, 0.8066], ["Sb", "4i", 0.3949, 0, 0.1879], ["Sb", "8j", 0.1004, 0.2498, 0.8055], ["Sb", "8j", 0.146, 0.375, 0.1919], ["Sb", "8j", 0.1477, 0.1257, 0.1908], ["Te", "2a", 0, 0, 0], ["Te", "2b", 0, 0.5, 0], ["Te", "4g", 0, 0.2499, 0], ["Te", "4i", 0.2198, 0, 0.6411], ["Te", "4i", 0.2852, 0, 0.3531], ["Te", "8j", 0.0341, 0.3754, 0.3547], ["Te", "8j", 0.0393, 0.1284, 0.3591], ["Te", "8j", 0.215, 0.2503, 0.6455], ["Te", "8j", 0.2491, 0.3741, -0.0004]], "relaxed_in": "r²SCAN+rVV10", "starting_structure": "an ordered model of a disordered alloy, made by putting other elements into a structure from the Materials Project or the Crystallography Open Database and relaxing it with the learned potential PET-OMat"}, "values": {"highest_mode_slope_cm-1_per_GPa": 2.0, "highest_mode_gruneisen_parameter": 0.34, "least_gruneisen_parameter_of_modes_from_50_cm-1": 0.0, "modes": [{"frequency_cm-1": 34, "symmetry": "Bu", "allowed_in": "infrared", "gruneisen_parameter": null, "slope_cm-1_per_GPa": null, "kinetic_energy_and_motion": "Sb 52%, Bi 26%, Te 21%"}, {"frequency_cm-1": 37, "symmetry": "Ag", "allowed_in": "Raman", "gruneisen_parameter": null, "slope_cm-1_per_GPa": null, "kinetic_energy_and_motion": "Te 44%, Bi 35%, Sb 21%"}, {"frequency_cm-1": 38, "symmetry": "Bg", "allowed_in": "Raman", "gruneisen_parameter": null, "slope_cm-1_per_GPa": null, "kinetic_energy_and_motion": "Te 52%, Sb 37%"}, {"frequency_cm-1": 38, "symmetry": "Bu", "allowed_in": "infrared", "gruneisen_parameter": null, "slope_cm-1_per_GPa": null, "kinetic_energy_and_motion": "Te 47%, Sb 46%"}, {"frequency_cm-1": 39, "symmetry": "Au", "allowed_in": "infrared", "gruneisen_parameter": null, "slope_cm-1_per_GPa": null, "kinetic_energy_and_motion": "Te 47%, Sb 38%, Bi 15%"}, {"frequency_cm-1": 41, "symmetry": "Bu", "allowed_in": "infrared", "gruneisen_parameter": null, "slope_cm-1_per_GPa": null, "kinetic_energy_and_motion": "Bi 39%, Te 33%, Sb 28%"}, {"frequency_cm-1": 41, "symmetry": "Au", "allowed_in": "infrared", "gruneisen_parameter": null, "slope_cm-1_per_GPa": null, "kinetic_energy_and_motion": "Sb 76%, Te 22%"}, {"frequency_cm-1": 41, "symmetry": "Ag", "allowed_in": "Raman", "gruneisen_parameter": null, "slope_cm-1_per_GPa": null, "kinetic_energy_and_motion": "Sb 57%, Te 30%"}, {"frequency_cm-1": 43, "symmetry": "Bg", "allowed_in": "Raman", "gruneisen_parameter": null, "slope_cm-1_per_GPa": null, "kinetic_energy_and_motion": "Sb 58%, Te 36%"}, {"frequency_cm-1": 43, "symmetry": "Au", "allowed_in": "infrared", "gruneisen_parameter": null, "slope_cm-1_per_GPa": null, "kinetic_energy_and_motion": "Sb 56%, Te 35%"}, {"frequency_cm-1": 45, "symmetry": "Ag", "allowed_in": "Raman", "gruneisen_parameter": null, "slope_cm-1_per_GPa": null, "kinetic_energy_and_motion": "Sb 57%, Te 39%"}, {"frequency_cm-1": 46, "symmetry": "Bg", "allowed_in": "Raman", "gruneisen_parameter": null, "slope_cm-1_per_GPa": null, "kinetic_energy_and_motion": "Sb 45%, Te 41%"}, {"frequency_cm-1": 46, "symmetry": "Ag", "allowed_in": "Raman", "gruneisen_parameter": null, "slope_cm-1_per_GPa": null, "kinetic_energy_and_motion": "Sb 47%, Te 38%"}, {"frequency_cm-1": 46, "symmetry": "Bu", "allowed_in": "infrared", "gruneisen_parameter": null, "slope_cm-1_per_GPa": null, "kinetic_energy_and_motion": "Sb 53%, Te 46%"}, {"frequency_cm-1": 47, "symmetry": "Bg", "allowed_in": "Raman", "gruneisen_parameter": null, "slope_cm-1_per_GPa": null, "kinetic_energy_and_motion": "Te 48%, Sb 48%"}, {"frequency_cm-1": 47, "symmetry": "Au", "allowed_in": "infrared", "gruneisen_parameter": null, "slope_cm-1_per_GPa": null, "kinetic_energy_and_motion": "Sb 57%, Te 33%"}, {"frequency_cm-1": 48, "symmetry": "Bg", "allowed_in": "Raman", "gruneisen_parameter": null, "slope_cm-1_per_GPa": null, "kinetic_energy_and_motion": "Sb 54%, Te 43%"}, {"frequency_cm-1": 49, "symmetry": "Ag", "allowed_in": "Raman", "gruneisen_parameter": null, "slope_cm-1_per_GPa": null, "kinetic_energy_and_motion": "Te 41%, Sb 38%, Bi 21%"}, {"frequency_cm-1": 50, "symmetry": "Bu", "allowed_in": "infrared", "gruneisen_parameter": null, "slope_cm-1_per_GPa": null, "kinetic_energy_and_motion": "Sb 46%, Te 42%"}, {"frequency_cm-1": 51, "symmetry": "Au", "allowed_in": "infrared", "gruneisen_parameter": 0.8, "slope_cm-1_per_GPa": 1.5, "kinetic_energy_and_motion": "Sb 53%, Te 47%"}, {"frequency_cm-1": 56, "symmetry": "Bu", "allowed_in": "infrared", "gruneisen_parameter": 1.1, "slope_cm-1_per_GPa": 2.1, "kinetic_energy_and_motion": "Te 44%, Sb 32%, Bi 24%"}, {"frequency_cm-1": 57, "symmetry": "Ag", "allowed_in": "Raman", "gruneisen_parameter": 0.8, "slope_cm-1_per_GPa": 1.5, "kinetic_energy_and_motion": "Te 38%, Sb 37%, Bi 24%"}, {"frequency_cm-1": 58, "symmetry": "Bg", "allowed_in": "Raman", "gruneisen_parameter": 0.8, "slope_cm-1_per_GPa": 1.5, "kinetic_energy_and_motion": "Te 49%, Sb 32%, Bi 19%"}, {"frequency_cm-1": 59, "symmetry": "Ag", "allowed_in": "Raman", "gruneisen_parameter": 0.6, "slope_cm-1_per_GPa": 1.3, "kinetic_energy_and_motion": "Sb 52%, Te 42%"}, {"frequency_cm-1": 59, "symmetry": "Au", "allowed_in": "infrared", "gruneisen_parameter": 1.0, "slope_cm-1_per_GPa": 2.0, "kinetic_energy_and_motion": "Sb 54%, Te 44%"}, {"frequency_cm-1": 61, "symmetry": "Bg", "allowed_in": "Raman", "gruneisen_parameter": 1.0, "slope_cm-1_per_GPa": 2.1, "kinetic_energy_and_motion": "Te 55%, Sb 45%"}, {"frequency_cm-1": 61, "symmetry": "Bu", "allowed_in": "infrared", "gruneisen_parameter": 2.4, "slope_cm-1_per_GPa": 5.1, "kinetic_energy_and_motion": "Te 68%, Sb 32%; stretches Sb–Te"}, {"frequency_cm-1": 62, "symmetry": "Au", "allowed_in": "infrared", "gruneisen_parameter": 1.3, "slope_cm-1_per_GPa": 2.7, "kinetic_energy_and_motion": "Te 54%, Sb 34%"}, {"frequency_cm-1": 62, "symmetry": "Bu", "allowed_in": "infrared", "gruneisen_parameter": 1.0, "slope_cm-1_per_GPa": 2.1, "kinetic_energy_and_motion": "Te 59%, Sb 36%"}, {"frequency_cm-1": 62, "symmetry": "Bg", "allowed_in": "Raman", "gruneisen_parameter": 1.9, "slope_cm-1_per_GPa": 4.1, "kinetic_energy_and_motion": "Te 59%, Sb 35%"}, {"frequency_cm-1": 63, "symmetry": "Bg", "allowed_in": "Raman", "gruneisen_parameter": 1.4, "slope_cm-1_per_GPa": 3.1, "kinetic_energy_and_motion": "Te 80%, Sb 20%"}, {"frequency_cm-1": 64, "symmetry": "Bu", "allowed_in": "infrared", "gruneisen_parameter": 1.2, "slope_cm-1_per_GPa": 2.6, "kinetic_energy_and_motion": "Te 65%, Sb 33%"}, {"frequency_cm-1": 64, "symmetry": "Bg", "allowed_in": "Raman", "gruneisen_parameter": 1.6, "slope_cm-1_per_GPa": 3.5, "kinetic_energy_and_motion": "Te 64%, Sb 36%"}, {"frequency_cm-1": 65, "symmetry": "Ag", "allowed_in": "Raman", "gruneisen_parameter": 1.6, "slope_cm-1_per_GPa": 3.6, "kinetic_energy_and_motion": "Te 76%, Sb 20%"}, {"frequency_cm-1": 66, "symmetry": "Au", "allowed_in": "infrared", "gruneisen_parameter": 1.5, "slope_cm-1_per_GPa": 3.5, "kinetic_energy_and_motion": "Te 56%, Sb 43%; stretches Sb–Te"}, {"frequency_cm-1": 67, "symmetry": "Bu", "allowed_in": "infrared", "gruneisen_parameter": 0.9, "slope_cm-1_per_GPa": 2.0, "kinetic_energy_and_motion": "Te 69%, Sb 30%"}, {"frequency_cm-1": 67, "symmetry": "Bu", "allowed_in": "infrared", "gruneisen_parameter": 1.2, "slope_cm-1_per_GPa": 2.9, "kinetic_energy_and_motion": "Sb 49%, Te 48%; stretches Sb–Te"}, {"frequency_cm-1": 68, "symmetry": "Au", "allowed_in": "infrared", "gruneisen_parameter": 1.0, "slope_cm-1_per_GPa": 2.4, "kinetic_energy_and_motion": "Te 64%, Sb 21%"}, {"frequency_cm-1": 68, "symmetry": "Ag", "allowed_in": "Raman", "gruneisen_parameter": 1.4, "slope_cm-1_per_GPa": 3.2, "kinetic_energy_and_motion": "Te 63%, Sb 32%"}, {"frequency_cm-1": 69, "symmetry": "Bg", "allowed_in": "Raman", "gruneisen_parameter": 1.4, "slope_cm-1_per_GPa": 3.4, "kinetic_energy_and_motion": "Sb 70%, Te 26%"}, {"frequency_cm-1": 69, "symmetry": "Bu", "allowed_in": "infrared", "gruneisen_parameter": 1.4, "slope_cm-1_per_GPa": 3.4, "kinetic_energy_and_motion": "Sb 54%, Te 43%"}, {"frequency_cm-1": 70, "symmetry": "Ag", "allowed_in": "Raman", "gruneisen_parameter": 1.3, "slope_cm-1_per_GPa": 3.2, "kinetic_energy_and_motion": "Te 57%, Sb 32%"}, {"frequency_cm-1": 71, "symmetry": "Au", "allowed_in": "infrared", "gruneisen_parameter": 1.6, "slope_cm-1_per_GPa": 4.0, "kinetic_energy_and_motion": "Te 63%, Sb 37%"}, {"frequency_cm-1": 72, "symmetry": "Ag", "allowed_in": "Raman", "gruneisen_parameter": 1.0, "slope_cm-1_per_GPa": 2.4, "kinetic_energy_and_motion": "Te 64%, Sb 36%"}, {"frequency_cm-1": 72, "symmetry": "Bu", "allowed_in": "infrared", "gruneisen_parameter": 2.6, "slope_cm-1_per_GPa": 6.4, "kinetic_energy_and_motion": "Te 62%, Sb 37%; stretches Sb–Te"}, {"frequency_cm-1": 72, "symmetry": "Bg", "allowed_in": "Raman", "gruneisen_parameter": 1.4, "slope_cm-1_per_GPa": 3.6, "kinetic_energy_and_motion": "Sb 57%, Te 43%"}, {"frequency_cm-1": 73, "symmetry": "Bu", "allowed_in": "infrared", "gruneisen_parameter": 1.3, "slope_cm-1_per_GPa": 3.2, "kinetic_energy_and_motion": "Sb 51%, Te 49%"}, {"frequency_cm-1": 73, "symmetry": "Au", "allowed_in": "infrared", "gruneisen_parameter": 2.0, "slope_cm-1_per_GPa": 5.2, "kinetic_energy_and_motion": "Te 72%, Sb 26%"}, {"frequency_cm-1": 73, "symmetry": "Bg", "allowed_in": "Raman", "gruneisen_parameter": 2.0, "slope_cm-1_per_GPa": 5.0, "kinetic_energy_and_motion": "Te 67%, Sb 33%"}, {"frequency_cm-1": 75, "symmetry": "Ag", "allowed_in": "Raman", "gruneisen_parameter": 2.4, "slope_cm-1_per_GPa": 6.2, "kinetic_energy_and_motion": "Te 64%, Sb 33%; stretches Sb–Te"}, {"frequency_cm-1": 76, "symmetry": "Ag", "allowed_in": "Raman", "gruneisen_parameter": 1.1, "slope_cm-1_per_GPa": 2.9, "kinetic_energy_and_motion": "Te 67%, Sb 32%"}, {"frequency_cm-1": 77, "symmetry": "Au", "allowed_in": "infrared", "gruneisen_parameter": 2.6, "slope_cm-1_per_GPa": 6.9, "kinetic_energy_and_motion": "Te 86%; stretches Sb–Te"}, {"frequency_cm-1": 77, "symmetry": "Au", "allowed_in": "infrared", "gruneisen_parameter": 1.3, "slope_cm-1_per_GPa": 3.5, "kinetic_energy_and_motion": "Te 69%, Sb 31%"}, {"frequency_cm-1": 80, "symmetry": "Bu", "allowed_in": "infrared", "gruneisen_parameter": 2.4, "slope_cm-1_per_GPa": 6.7, "kinetic_energy_and_motion": "Te 85%; stretches Sb–Te"}, {"frequency_cm-1": 81, "symmetry": "Ag", "allowed_in": "Raman", "gruneisen_parameter": 1.0, "slope_cm-1_per_GPa": 2.7, "kinetic_energy_and_motion": "Te 71%, Sb 27%"}, {"frequency_cm-1": 81, "symmetry": "Au", "allowed_in": "infrared", "gruneisen_parameter": 2.8, "slope_cm-1_per_GPa": 7.9, "kinetic_energy_and_motion": "Te 65%, Sb 31%; stretches Sb–Te"}, {"frequency_cm-1": 84, "symmetry": "Ag", "allowed_in": "Raman", "gruneisen_parameter": 2.3, "slope_cm-1_per_GPa": 6.7, "kinetic_energy_and_motion": "Te 80%"}, {"frequency_cm-1": 85, "symmetry": "Bg", "allowed_in": "Raman", "gruneisen_parameter": 2.3, "slope_cm-1_per_GPa": 6.7, "kinetic_energy_and_motion": "Te 73%, Sb 27%; stretches Sb–Te"}, {"frequency_cm-1": 86, "symmetry": "Ag", "allowed_in": "Raman", "gruneisen_parameter": 2.2, "slope_cm-1_per_GPa": 6.5, "kinetic_energy_and_motion": "Te 75%, Sb 24%; stretches Sb–Te"}, {"frequency_cm-1": 88, "symmetry": "Au", "allowed_in": "infrared", "gruneisen_parameter": 2.2, "slope_cm-1_per_GPa": 6.5, "kinetic_energy_and_motion": "Te 76%, Sb 22%; stretches Sb–Te"}, {"frequency_cm-1": 90, "symmetry": "Bu", "allowed_in": "infrared", "gruneisen_parameter": 2.1, "slope_cm-1_per_GPa": 6.4, "kinetic_energy_and_motion": "Te 74%; stretches Bi–Te and Sb–Te"}, {"frequency_cm-1": 95, "symmetry": "Bg", "allowed_in": "Raman", "gruneisen_parameter": 1.0, "slope_cm-1_per_GPa": 3.1, "kinetic_energy_and_motion": "Te 56%, Sb 40%; stretches Sb–Te"}, {"frequency_cm-1": 96, "symmetry": "Bg", "allowed_in": "Raman", "gruneisen_parameter": 1.0, "slope_cm-1_per_GPa": 3.3, "kinetic_energy_and_motion": "Te 82%; stretches Sb–Te"}, {"frequency_cm-1": 97, "symmetry": "Bu", "allowed_in": "infrared", "gruneisen_parameter": 0.9, "slope_cm-1_per_GPa": 3.1, "kinetic_energy_and_motion": "Te 91%; stretches Sb–Te"}, {"frequency_cm-1": 98, "symmetry": "Au", "allowed_in": "infrared", "gruneisen_parameter": 0.9, "slope_cm-1_per_GPa": 2.9, "kinetic_energy_and_motion": "Te 89%; stretches Sb–Te"}, {"frequency_cm-1": 99, "symmetry": "Ag", "allowed_in": "Raman", "gruneisen_parameter": 0.9, "slope_cm-1_per_GPa": 3.1, "kinetic_energy_and_motion": "Te 87%"}, {"frequency_cm-1": 99, "symmetry": "Bg", "allowed_in": "Raman", "gruneisen_parameter": 1.0, "slope_cm-1_per_GPa": 3.4, "kinetic_energy_and_motion": "Te 82%"}, {"frequency_cm-1": 101, "symmetry": "Bu", "allowed_in": "infrared", "gruneisen_parameter": 0.8, "slope_cm-1_per_GPa": 2.7, "kinetic_energy_and_motion": "Te 90%"}, {"frequency_cm-1": 101, "symmetry": "Bg", "allowed_in": "Raman", "gruneisen_parameter": 1.1, "slope_cm-1_per_GPa": 3.6, "kinetic_energy_and_motion": "Te 73%, Sb 25%; stretches Sb–Te"}, {"frequency_cm-1": 101, "symmetry": "Au", "allowed_in": "infrared", "gruneisen_parameter": 1.0, "slope_cm-1_per_GPa": 3.6, "kinetic_energy_and_motion": "Te 71%, Sb 29%; stretches Sb–Te"}, {"frequency_cm-1": 101, "symmetry": "Bu", "allowed_in": "infrared", "gruneisen_parameter": 0.9, "slope_cm-1_per_GPa": 3.2, "kinetic_energy_and_motion": "Te 70%, Sb 22%; stretches Sb–Te"}, {"frequency_cm-1": 102, "symmetry": "Ag", "allowed_in": "Raman", "gruneisen_parameter": 1.0, "slope_cm-1_per_GPa": 3.6, "kinetic_energy_and_motion": "Te 68%, Sb 26%; stretches Sb–Te"}, {"frequency_cm-1": 102, "symmetry": "Au", "allowed_in": "infrared", "gruneisen_parameter": 0.6, "slope_cm-1_per_GPa": 2.0, "kinetic_energy_and_motion": "Te 96%"}, {"frequency_cm-1": 102, "symmetry": "Bu", "allowed_in": "infrared", "gruneisen_parameter": 0.5, "slope_cm-1_per_GPa": 1.9, "kinetic_energy_and_motion": "Te 95%"}, {"frequency_cm-1": 103, "symmetry": "Au", "allowed_in": "infrared", "gruneisen_parameter": 0.8, "slope_cm-1_per_GPa": 2.8, "kinetic_energy_and_motion": "Te 98%"}, {"frequency_cm-1": 103, "symmetry": "Bu", "allowed_in": "infrared", "gruneisen_parameter": 0.6, "slope_cm-1_per_GPa": 2.3, "kinetic_energy_and_motion": "Te 98%"}, {"frequency_cm-1": 104, "symmetry": "Bg", "allowed_in": "Raman", "gruneisen_parameter": 0.8, "slope_cm-1_per_GPa": 2.8, "kinetic_energy_and_motion": "Te 92%"}, {"frequency_cm-1": 104, "symmetry": "Au", "allowed_in": "infrared", "gruneisen_parameter": 0.8, "slope_cm-1_per_GPa": 2.7, "kinetic_energy_and_motion": "Te 90%"}, {"frequency_cm-1": 104, "symmetry": "Ag", "allowed_in": "Raman", "gruneisen_parameter": 0.8, "slope_cm-1_per_GPa": 2.8, "kinetic_energy_and_motion": "Te 89%"}, {"frequency_cm-1": 106, "symmetry": "Au", "allowed_in": "infrared", "gruneisen_parameter": 0.8, "slope_cm-1_per_GPa": 2.7, "kinetic_energy_and_motion": "Te 88%"}, {"frequency_cm-1": 106, "symmetry": "Bu", "allowed_in": "infrared", "gruneisen_parameter": 0.7, "slope_cm-1_per_GPa": 2.6, "kinetic_energy_and_motion": "Te 80%, Sb 19%"}, {"frequency_cm-1": 107, "symmetry": "Bg", "allowed_in": "Raman", "gruneisen_parameter": 0.6, "slope_cm-1_per_GPa": 2.2, "kinetic_energy_and_motion": "Te 87%"}, {"frequency_cm-1": 107, "symmetry": "Ag", "allowed_in": "Raman", "gruneisen_parameter": 0.8, "slope_cm-1_per_GPa": 2.8, "kinetic_energy_and_motion": "Te 94%"}, {"frequency_cm-1": 108, "symmetry": "Bu", "allowed_in": "infrared", "gruneisen_parameter": 1.0, "slope_cm-1_per_GPa": 3.8, "kinetic_energy_and_motion": "Te 87%"}, {"frequency_cm-1": 108, "symmetry": "Ag", "allowed_in": "Raman", "gruneisen_parameter": 1.3, "slope_cm-1_per_GPa": 4.7, "kinetic_energy_and_motion": "Te 68%, Sb 29%; stretches Sb–Te"}, {"frequency_cm-1": 108, "symmetry": "Bu", "allowed_in": "infrared", "gruneisen_parameter": 0.6, "slope_cm-1_per_GPa": 2.2, "kinetic_energy_and_motion": "Te 92%"}, {"frequency_cm-1": 108, "symmetry": "Bg", "allowed_in": "Raman", "gruneisen_parameter": 0.9, "slope_cm-1_per_GPa": 3.4, "kinetic_energy_and_motion": "Te 85%, Sb 15%"}, {"frequency_cm-1": 110, "symmetry": "Bu", "allowed_in": "infrared", "gruneisen_parameter": 0.7, "slope_cm-1_per_GPa": 2.8, "kinetic_energy_and_motion": "Te 94%; stretches Sb–Te"}, {"frequency_cm-1": 110, "symmetry": "Ag", "allowed_in": "Raman", "gruneisen_parameter": 0.8, "slope_cm-1_per_GPa": 2.8, "kinetic_energy_and_motion": "Te 91%"}, {"frequency_cm-1": 112, "symmetry": "Bu", "allowed_in": "infrared", "gruneisen_parameter": 0.6, "slope_cm-1_per_GPa": 2.1, "kinetic_energy_and_motion": "Te 95%; stretches Sb–Te"}, {"frequency_cm-1": 112, "symmetry": "Bg", "allowed_in": "Raman", "gruneisen_parameter": 0.7, "slope_cm-1_per_GPa": 2.5, "kinetic_energy_and_motion": "Te 89%"}, {"frequency_cm-1": 113, "symmetry": "Au", "allowed_in": "infrared", "gruneisen_parameter": 0.6, "slope_cm-1_per_GPa": 2.2, "kinetic_energy_and_motion": "Te 90%"}, {"frequency_cm-1": 113, "symmetry": "Bu", "allowed_in": "infrared", "gruneisen_parameter": 0.8, "slope_cm-1_per_GPa": 3.0, "kinetic_energy_and_motion": "Te 86%; stretches Bi–Te and Sb–Te"}, {"frequency_cm-1": 114, "symmetry": "Bg", "allowed_in": "Raman", "gruneisen_parameter": 0.9, "slope_cm-1_per_GPa": 3.7, "kinetic_energy_and_motion": "Te 61%, Sb 34%; stretches Sb–Te"}, {"frequency_cm-1": 115, "symmetry": "Ag", "allowed_in": "Raman", "gruneisen_parameter": 0.9, "slope_cm-1_per_GPa": 3.6, "kinetic_energy_and_motion": "Te 63%, Sb 34%; stretches Sb–Te"}, {"frequency_cm-1": 118, "symmetry": "Bu", "allowed_in": "infrared", "gruneisen_parameter": 0.7, "slope_cm-1_per_GPa": 3.0, "kinetic_energy_and_motion": "Te 68%, Sb 24%"}, {"frequency_cm-1": 122, "symmetry": "Ag", "allowed_in": "Raman", "gruneisen_parameter": 0.8, "slope_cm-1_per_GPa": 3.3, "kinetic_energy_and_motion": "Te 49%, Sb 43%; stretches Sb–Te"}, {"frequency_cm-1": 124, "symmetry": "Ag", "allowed_in": "Raman", "gruneisen_parameter": 0.6, "slope_cm-1_per_GPa": 2.7, "kinetic_energy_and_motion": "Sb 53%, Te 47%; stretches Sb–Te"}, {"frequency_cm-1": 125, "symmetry": "Au", "allowed_in": "infrared", "gruneisen_parameter": 0.7, "slope_cm-1_per_GPa": 2.8, "kinetic_energy_and_motion": "Sb 53%, Te 46%; stretches Sb–Te"}, {"frequency_cm-1": 125, "symmetry": "Au", "allowed_in": "infrared", "gruneisen_parameter": 0.7, "slope_cm-1_per_GPa": 2.8, "kinetic_energy_and_motion": "Sb 57%, Te 43%; stretches Sb–Te"}, {"frequency_cm-1": 127, "symmetry": "Bg", "allowed_in": "Raman", "gruneisen_parameter": 0.4, "slope_cm-1_per_GPa": 1.9, "kinetic_energy_and_motion": "Sb 52%, Te 46%; stretches Sb–Te"}, {"frequency_cm-1": 128, "symmetry": "Bu", "allowed_in": "infrared", "gruneisen_parameter": 0.6, "slope_cm-1_per_GPa": 2.6, "kinetic_energy_and_motion": "Sb 58%, Te 36%; stretches Sb–Te"}, {"frequency_cm-1": 128, "symmetry": "Bg", "allowed_in": "Raman", "gruneisen_parameter": 0.4, "slope_cm-1_per_GPa": 1.9, "kinetic_energy_and_motion": "Sb 56%, Te 40%; stretches Sb–Te"}, {"frequency_cm-1": 133, "symmetry": "Au", "allowed_in": "infrared", "gruneisen_parameter": 0.4, "slope_cm-1_per_GPa": 2.0, "kinetic_energy_and_motion": "Sb 49%, Te 36%; stretches Sb–Te"}, {"frequency_cm-1": 134, "symmetry": "Bu", "allowed_in": "infrared", "gruneisen_parameter": 0.6, "slope_cm-1_per_GPa": 2.8, "kinetic_energy_and_motion": "Sb 62%, Te 36%; stretches Sb–Te"}, {"frequency_cm-1": 136, "symmetry": "Ag", "allowed_in": "Raman", "gruneisen_parameter": 0.4, "slope_cm-1_per_GPa": 1.8, "kinetic_energy_and_motion": "Sb 53%, Te 41%; stretches Sb–Te"}, {"frequency_cm-1": 137, "symmetry": "Bu", "allowed_in": "infrared", "gruneisen_parameter": 0.5, "slope_cm-1_per_GPa": 2.4, "kinetic_energy_and_motion": "Sb 58%, Te 38%; stretches Sb–Te"}, {"frequency_cm-1": 138, "symmetry": "Bg", "allowed_in": "Raman", "gruneisen_parameter": 0.5, "slope_cm-1_per_GPa": 2.5, "kinetic_energy_and_motion": "Sb 61%, Te 39%; stretches Sb–Te"}, {"frequency_cm-1": 139, "symmetry": "Au", "allowed_in": "infrared", "gruneisen_parameter": 0.4, "slope_cm-1_per_GPa": 2.0, "kinetic_energy_and_motion": "Sb 69%, Te 31%; stretches Sb–Te"}, {"frequency_cm-1": 140, "symmetry": "Ag", "allowed_in": "Raman", "gruneisen_parameter": 0.5, "slope_cm-1_per_GPa": 2.3, "kinetic_energy_and_motion": "Sb 77%, Te 22%; stretches Sb–Te"}, {"frequency_cm-1": 144, "symmetry": "Bg", "allowed_in": "Raman", "gruneisen_parameter": 0.4, "slope_cm-1_per_GPa": 2.1, "kinetic_energy_and_motion": "Sb 63%, Te 31%; stretches Sb–Te"}, {"frequency_cm-1": 146, "symmetry": "Ag", "allowed_in": "Raman", "gruneisen_parameter": 0.5, "slope_cm-1_per_GPa": 2.7, "kinetic_energy_and_motion": "Sb 63%, Te 31%; stretches Sb–Te"}, {"frequency_cm-1": 149, "symmetry": "Au", "allowed_in": "infrared", "gruneisen_parameter": 0.4, "slope_cm-1_per_GPa": 2.1, "kinetic_energy_and_motion": "Sb 71%, Te 29%; stretches Sb–Te"}, {"frequency_cm-1": 150, "symmetry": "Bu", "allowed_in": "infrared", "gruneisen_parameter": 0.4, "slope_cm-1_per_GPa": 1.9, "kinetic_energy_and_motion": "Sb 70%, Te 30%; stretches Sb–Te"}, {"frequency_cm-1": 153, "symmetry": "Bu", "allowed_in": "infrared", "gruneisen_parameter": 0.0, "slope_cm-1_per_GPa": 0.1, "kinetic_energy_and_motion": "Sb 56%, Te 42%; stretches Sb–Te"}, {"frequency_cm-1": 154, "symmetry": "Ag", "allowed_in": "Raman", "gruneisen_parameter": 0.4, "slope_cm-1_per_GPa": 2.1, "kinetic_energy_and_motion": "Sb 73%, Te 24%; stretches Sb–Te"}, {"frequency_cm-1": 170, "symmetry": "Ag", "allowed_in": "Raman", "gruneisen_parameter": 0.34, "slope_cm-1_per_GPa": 2.0, "kinetic_energy_and_motion": "Sb 60%, Te 37%; stretches Sb–Te"}], "bulk_modulus_GPa": 29, "percent_change_of_axes_for_1_percent_of_volume": {"a": 0.17, "b": 0.17, "c": 0.56}}, "ground_state": {"method": "r²SCAN+rVV10", "program": "dft", "energy_above_hull_meV_per_atom": 0, "magnetic_order": "none"}, "notes_on_the_results": {"notes": ["A separate calculation of its harmonic spectrum, by frozen waves, found no imaginary mode at its own wavevectors."]}, "run_times": {"this_property": ["r²SCAN+rVV10 relaxation in a fixed cell, 9 runs (40 atoms, 36 k-points): from 37 s (1 step) to 5.1 min (6 steps) on 16 vCPUs, summing to 18 min.", "r²SCAN+rVV10 finite-difference Γ-point phonons with their ground state, 3 runs (40 atoms, 36 k-points): 46 to 54 min each on 16 vCPUs (AMD EPYC), summing to 2.5 h.", "Together these used 45 vCPU-hours."]}}